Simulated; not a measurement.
{"formula": "LuTaO4", "space_group": "I4_1/a", "property": "point defect", "of": {"defect": "Zr on Lu's site"}, "method": {"name": "HSE06 supercell at one k-point, with the atoms held where r²SCAN left them after a search in PBEsol, and corrected for its size", "program": "VASP 6.6.1, with our DFT code for the band gap and the permittivities, and pydefect 0.10.1 for the correction"}, "notes": ["Charges from +1 to −1 were calculated, in a supercell of 60 atoms whose images lie 9.7 Å apart. There, at one mean-value k-point, away from Γ, VASP relaxed eleven defect structures with PBEsol, and then, with r²SCAN, the best at each charge that the defect held. A relaxation stops, often at its first step in the second functional, once it is predicted to gain under 4 meV more in the first or 8 meV in the second, and that gain is counted. One that runs out of steps may have up to 50 meV left. The size correction (after Kumagai and Oba) uses a static permittivity of 16 to 25 by axis.", "Where Zr has a partly filled d or f shell, its levels are less sure, since its structures and spins come from semilocal functionals, and a hybrid too can misplace such a shell.", "Only the nearest neighbours are listed, so longer bonds may be left out.", "The remaining notes are on the crystal's structure and ground state.", "In a wide-gap oxide of Ti, V, Nb, Ta, Mo or W, the gap in r²SCAN is typically 0 to 15% below the measured edge of absorption, by our tests."], "caution": "Some of these results are doubtful; see the notes after them.", "values": {"host_band_gap_eV": 6.01, "stable_charges": [1, 0, -1], "transition_levels": [{"charges": "+1/0", "above_valence_band_eV": 5.27, "below_conduction_band_eV": 0.74}, {"charges": "0/-1", "above_valence_band_eV": 5.79, "below_conduction_band_eV": 0.22}]}, "structure": {"origin_choice": 2, "cell": {"a": 5.134, "c": 10.794}, "sites": [["Lu", "4a", 0, 0.25, 0.125], ["Ta", "4b", 0, 0.25, 0.625], ["O", "16f", 0.1848, 0.0007, 0.2834]], "relaxed_in": "r²SCAN", "starting_structure": "a guess, made by putting other elements into another crystal's structure, and relaxing or resizing it with learned potentials"}, "ground_state": {"method": "r²SCAN", "program": "our DFT code", "energy_above_hull_meV_per_atom": 14, "magnetic_order": "none"}, "notes_on_the_results": {"notes": ["VASP then ran HSE06 on four of the defect's structures and on the perfect cell, with the atoms held. Those are the states that were stable in r²SCAN or might become so, with any other spin that lay lowest in PBEsol but that neither of the two could hold, and the hybrid hasn't tested any other charge. The valence-band top is the perfect cell's highest level, moved by r²SCAN's step from its k-point to the true top, and the gap of 6.0 eV is HSE06's by our DFT code. These values leave out spin–orbit coupling, which narrows the ground state's gap by 0.05 eV.", "As the Fermi level rises through the gap, the defect's charge goes from +1 to 0, then −1. (+1/0) lies 5.27 eV above the valence-band top and 0.74 eV below the conduction-band bottom. (0/−1) lies 5.79 eV above the valence-band top and 0.22 eV below the conduction-band bottom.", "Counting from the valence-band top, the study from r²SCAN's energies, in the same gap, has (+1/0) at 4.94 eV; (0/−1) unsettled at 5.92 eV. That study's energy at a charge of 0 isn't plain r²SCAN's, whose self-interaction tends to spread a carrier. The trapped electron's energy is taken from its orbital, as calculated in the same structure without that carrier.", "At a charge of +1, it has 8 O at 2.13 to 2.32 Å, where Lu had 8 O at 2.29 to 2.34 Å. At a charge of 0, with one unpaired electron and 87% of the atoms' spin on one Ta, it has 8 O at 2.12 to 2.35 Å, where Lu had 8 O at 2.29 to 2.34 Å. At a charge of −1, it has 8 O at 2.13 to 2.48 Å, where Lu had 8 O at 2.29 to 2.34 Å.", "With self-interaction taken out, the study in r²SCAN traps an electron 1.07 eV from the conduction-band bottom, at a charge of 0. Methods can differ by half an eV or more on such a carrier, even on one structure.", "In the study in r²SCAN, the last electron at a charge of −1 is bound hardly more deeply, if at all, than one that traps itself in the perfect crystal, which gains 0.82 eV with its self-interaction avoided. So it may belong or pass to the host, and that charge may not be stable. In such a compound of Ta, HSE06's gap may be too wide as well as too narrow, and the levels' depths err with it.", "The remaining notes are on the crystal's structure and ground state.", "The crystal lies 14 meV per atom above another structure of this formula, one from the Materials Project in space group P2/c."], "on_the_method": {"known_error": "Twenty donors' levels were 0.13 eV from measured ones on average, but the eight deeper than 0.1 eV were 0.3 off and the worst 1.2."}}, "run_times": {"this_property": ["Our DFT code, r²SCAN single point (12 atoms, 75 k-points): 9 s on 4 vCPUs (Intel Xeon).", "Our DFT code, HSE06 single point with band energies (12 atoms, 32 k-points, bands at 2 k-points): 15 s on 16 vCPUs (AMD EPYC).", "Our DFT code, r²SCAN single point with band energies (12 atoms, 128 k-points, bands at 4 k-points): 12 s on 4 vCPUs (Intel Xeon).", "Our DFT code, r²SCAN DFPT Γ-point phonons, permittivity and Born charges with their ground state (12 atoms, 75 k-points, further k-points of its own for the field's response): 17 s on 16 vCPUs (AMD EPYC).", "pydefect, finite-size charge corrections, 20 runs: 1 to 3 s each on 4 vCPUs, summing to 43 s.", "Its runs, timed or not, include those on the perfect crystal, and the semilocal search for the defect's structures."]}}